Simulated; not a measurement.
{"formula": "AgAuTe4", "space_group": "P2/c", "property": "Seebeck coefficient against doping and temperature", "of": {"carriers": "holes"}, "method": {"name": "Boltzmann equation at a constant relaxation time, on HSE06's bands with spin–orbit coupling, as our own script fitted them to its levels and r²SCAN's", "program": "The DFT code and BoltzTraP2 26.3.1", "known_error": "In our tests on five undoped semimetals at 300 K, it had the wrong sign in two, and missed the measured coefficients by 8 to 79 μV/K, while it gave another, Fe₂VAl, a false gap of about 1 eV. In later tests with the DFT code on ScAs and WSi₂, whose bands overlap by over 1 eV, it had the right signs, and missed their small coefficients by up to 7 μV/K. Our only test on a doped crystal whose bands overlap by over 0.1 eV in r²SCAN was Cu₃SbSe₄, which is really a semiconductor, and there it missed measured coefficients by up to 370 μV/K."}, "notes": ["BoltzTraP2 interpolated the bands from 726 k-points that symmetry leaves distinct, and misses further points near the edges by about 4 meV.", "The undoped values hang on the gap, and the coefficient above all on the assumption that electrons and holes have the same relaxation time.", "Each mass is that of one parabolic band with as many holes and the same conductivity or Seebeck coefficient. Those are of the holes alone, and count the undoped crystal's own among them.", "The values without an axis are for grains of all orientations side by side. In so low a symmetry the axes are the conductivity's principal ones, which are found anew at each doping and temperature.", "While one sign of carrier conducts, the coefficient depends on how the relaxation time changes with energy, and not on its length. The second set of values has scattering in proportion to the density of states, which in doped crystals missed measurements by more, nearly always falling short, and sometimes had the wrong sign.", "Doping only moves the Fermi level in the static crystal's bands, which is crude at 10²¹ per cm³. Phonon drag and polarons are left out, and whether the crystal can be so doped or so heated isn't calculated.", "The remaining notes are on the crystal's structure and ground state.", "r²SCAN+rVV10 puts Cu's and Ag's filled d levels too high, so such a compound's gap is typically 0.6 to 1.1 eV too narrow, and can close."], "caution": "Some of these results are doubtful; see the notes after them.", "structure": {"cell": {"a": 8.928, "b": 4.51, "c": 10.204, "beta": 124.06}, "sites": [["Ag", "2e", 0, 0.0196, 0.25], ["Au", "2b", 0.5, 0.5, 0], ["Te", "4g", 0.2036, 0.4686, 0.2046], ["Te", "4g", 0.3071, 0.0992, 0.0453]], "relaxed_in": "r²SCAN+rVV10", "starting_structure": "a measured one from the Crystallography Open Database"}, "values": {"net_doping_per_cm3": [1e+18, 1e+19, 1e+20, 1e+21], "seebeck_coefficient_microvolt_per_K": {"300 K": [66, 196, 88, 34], "600 K": [-6, 89, 169, 74], "900 K": [-16, 16, 176, 107]}, "seebeck_coefficient_with_scattering_by_density_of_states_microvolt_per_K": {"300 K": [-76, 92, 12, 7], "600 K": [-64, -36, 48, 18], "900 K": [-49, -43, 19, 29]}, "seebeck_coefficient_by_axis_microvolt_per_K": {"best conducting": {"300 K": [89, 198, 79, 34], "600 K": [-85, 135, 166, 77], "900 K": [-48, 7, 189, 111]}, "second": {"300 K": [13, 178, 89, 28], "600 K": [52, 4, 160, 56], "900 K": [-4, -2, 130, 122]}, "third": {"300 K": [135, 218, 105, 40], "600 K": [54, 151, 188, 87], "900 K": [32, 68, 209, 83]}}, "conductivity_over_relaxation_time_1e18_per_ohm_m_s": {"300 K": [0.43, 1.2, 8.9, 60], "600 K": [2.1, 2.2, 8.2, 58], "900 K": [5.3, 5.3, 8.5, 54]}, "conductivity_over_relaxation_time_by_axis_1e18_per_ohm_m_s": {"best conducting": {"300 K": [0.6, 1.8, 13, 85], "600 K": [2.7, 2.9, 12, 83], "900 K": [7.0, 6.9, 12, 79]}, "second": {"300 K": [0.51, 1.1, 7.8, 50], "600 K": [2.6, 2.5, 7.2, 45], "900 K": [5.9, 5.8, 7.7, 43]}, "third": {"300 K": [0.19, 0.62, 5.7, 44], "600 K": [1.0, 1.2, 5.5, 44], "900 K": [3.0, 3.1, 5.8, 41]}}, "undoped_seebeck_coefficient_microvolt_per_K": {"300 K": -4, "600 K": -17, "900 K": -20}, "undoped_seebeck_coefficient_with_scattering_by_density_of_states_microvolt_per_K": {"300 K": -97, "600 K": -66, "900 K": -50}, "undoped_seebeck_coefficient_by_axis_microvolt_per_K": {"best conducting": {"300 K": -47, "600 K": -94, "900 K": -54}, "second": {"300 K": 24, "600 K": 41, "900 K": -4}, "third": {"300 K": 64, "600 K": 40, "900 K": 28}}, "undoped_conductivity_over_relaxation_time_1e18_per_ohm_m_s": {"300 K": 0.43, "600 K": 2.1, "900 K": 5.3}, "undoped_conductivity_over_relaxation_time_by_axis_1e18_per_ohm_m_s": {"best conducting": {"300 K": 0.6, "600 K": 2.7, "900 K": 7.0}, "second": {"300 K": 0.51, "600 K": 2.5, "900 K": 5.9}, "third": {"300 K": 0.18, "600 K": 1.0, "900 K": 3.0}}, "undoped_carriers_of_each_sign_per_cm3": {"300 K": 1.5e+18, "600 K": 9.5e+18, "900 K": 3e+19}, "fermi_level_below_the_valence_band_top_eV": {"300 K": [-0.04, 0.01, 0.13, 0.35], "600 K": [-0.06, -0.03, 0.09, 0.34], "900 K": [-0.07, -0.06, 0.04, 0.31]}, "conductivity_mass_in_electron_masses": {"300 K": [0.25, 0.25, 0.32, 0.47], "600 K": [0.31, 0.31, 0.35, 0.49], "900 K": [0.38, 0.38, 0.4, 0.52]}, "seebeck_mass_in_electron_masses": {"300 K": [0.51, 0.51, 0.66, 1.1], "600 K": [0.68, 0.69, 0.84, 1.3], "900 K": [0.91, 0.92, 0.99, 1.3]}, "highest_power_factor_over_relaxation_time_1e10_W_per_m_K2_s": {"300 K": 12, "600 K": 34, "900 K": 63}, "doping_at_that_power_factor_per_cm3": {"300 K": 3e+20, "600 K": 4e+20, "900 K": 8e+20}, "seebeck_coefficient_at_that_power_factor_microvolt_per_K": {"300 K": 70, "600 K": 108, "900 K": 118}, "with_a_coefficient_of_at_least_100_microvolt_per_K": {"highest_power_factor_over_relaxation_time_1e10_W_per_m_K2_s": {"300 K": 6.3}, "doping_at_that_power_factor_per_cm3": {"300 K": 6e+19}, "seebeck_coefficient_at_that_power_factor_microvolt_per_K": {"300 K": 101}}, "gap_of_these_bands_eV": 0.05}, "ground_state": {"method": "r²SCAN+rVV10", "program": "dft", "energy_above_hull_meV_per_atom": 0, "magnetic_order": "none"}, "notes_on_the_results": {"notes": ["The bands are r²SCAN's, corrected by a fit to HSE06's own levels at 48 k-points. Near the edges the fit misses a point that is left out of it by about 7 meV, on average.", "The bands have a gap of 0.05 eV, against an overlap of 0.15 eV in r²SCAN with spin–orbit coupling. A narrow gap or an overlap can change much with the method, and these results with it. HSE06 was made self-consistent on a thin k-mesh, which can widen a narrow gap by about 0.05 eV.", "Within 0.3 eV of their top, the valence bands have maxima at a point near k = (0.08, 0.5, 0.31) (2 valleys) and at a point near k = (0.5, 0.23, 0) (2 valleys, 0.15 eV lower). Here k is in the reciprocal axes of the conventional cell. Valleys with a barrier of under 15 meV between them count as one.", "If the real crystal has a gap, even HSE06 may leave it too narrow or closed, since the structure was relaxed without one, which can move the bonds that set it.", "The undoped crystal's own electrons and holes change the coefficient by 10 μV/K or more up to 10¹⁹ per cm³ at 300 K, up to 10¹⁹ at 600 K and up to 10²⁰ at 900 K, and the second set's often at heavier doping and lower temperature too. Those values, of which some even have their sign reversed, hang on the gap, and on giving electrons and holes the same relaxation time.", "The highest power factor is sought among the dopings of 10¹⁷ to 10²¹ per cm³ that give the coefficient the carriers' own sign, and leave the Fermi level within 0.5 eV of the gap. At 300 K its coefficient is under 100 μV/K in size, so the carriers' own conduction of heat would leave a poor thermoelectric."]}, "run_times": {"this_property": ["r²SCAN single point (12 atoms, 32 k-points): 14 s on 4 vCPUs (AMD EPYC).", "r²SCAN single point (12 atoms, 270 k-points): 15 s on 16 vCPUs (AMD EPYC).", "r²SCAN single point with band energies, 3 runs (12 atoms, 144 k-points): from 13 s (bands at 22 k-points) to 26 s (bands at 213 k-points) on 16 vCPUs (AMD EPYC), summing to 55 s.", "r²SCAN+SOC single point with band energies, 17 runs (12 atoms, 144 k-points): from 29 s (bands at 6 k-points) to 89 s (bands at 75 k-points) on 16 vCPUs (AMD EPYC), summing to 18 min.", "Gaussian-process model of a hybrid's correction to the bands, 4 runs: 2 s each on 4 vCPUs (AMD EPYC), summing to 8 s.", "HSE06+SOC single point with band energies, 6 runs (12 atoms, 12 k-points, light settings): from 77 s (bands at 6 k-points) to 89 s (bands at 9 k-points) on 32 vCPUs (AMD EPYC), summing to 8.4 min.", "BoltzTraP2, band interpolation and Boltzmann transport (12 atoms, 9 bands, 726 irreducible k-points): 18 s on 4 vCPUs (AMD EPYC).", "BoltzTraP2, band interpolation and search for valleys (12 atoms, 9 bands, 726 irreducible k-points): 15 s on 4 vCPUs (AMD EPYC).", "Together these used 9.7 vCPU-hours."]}}